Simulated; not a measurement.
{"material": "HfO2 with Mo on 12.5% of the cation sites and compensating vacancies on 6.25% of the cation sites, stress-free", "series": ["Fluorite oxides with 4 Mo on cation sites and 2 cation vacancies, in a cell of 32 formula units, stress-free: the host changes", "HfO2 with 2n Mo on cation sites and n cation vacancies, in a cell of 32 formula units, stress-free: the number n changes"], "method": "Plane-wave PAW DFT in our DFT code, with static nuclei, in a neutral periodic cell of 32 formula units, Hf26Mo4O64. Structures were searched with the learned potential PET-MAD, which also proposed the steps, and relaxed on r²SCAN+rVV10's forces at the k-point (¼, ¼, ¼). Values in r²SCAN, PBEsol and LDA are each relaxed again in that functional, on its own lattice, and HSE06's are single points on the r²SCAN+rVV10 structures. Energies, gaps and charges are taken on four k-points that include Γ, after a search for lower electronic states, which also tries spin in the main method, and in the others if the gap is narrow. A gap is between the last filled and the first empty level there, a defect's included. The smooth cutoff is centred at 570 eV, or 510 eV in HSE06. The cell's edges are free and its angles held. The polar phase's long axis is a, its polar and spacer layers alternate along b, and its polar axis is c. Space groups are those of the pure oxides. The starting state was tested for a plateau by relaxing its atoms further, towards 0.001 eV/Å, and then its cell if they moved, and any fall of over 0.5 meV per formula unit was kept. The reversed states and any minimum on a route weren't tested so. The cations are in one fixed quasi-random arrangement. Coordinations are Hoppe's effective ones, with their weighted bond lengths. The dopants' and vacancies' sites aren't searched again in the reversed state, so it can differ in energy. Uniform reversal is a climbing elastic band on which the rows of anions along c are held in step, as is the ions' net shift along a and b. The atoms are otherwise free. A barrier is its top over the starting state. That top wasn't tested for a second unstable direction, so a lower way may lie beside it. The polarisation is half the charge that a reversal moves along c, by Berry phases. Those phases, and the images' and the reversed state's energies, are at (¼, ¼, ¼). The steepest slope is the field along c at which the band's own path would run downhill throughout. Nothing is relaxed in a field, so it only estimates the intrinsic coercive field. Real films switch by nuclei and moving walls, at lower fields. The free path holds no atoms, and its barrier depends on the cell's size. It was searched with PET-MAD, on which its way between the saddles rests. The other methods have only the saddle that is highest in the main one.", "known_errors": ["The checks against measurements give mean differences, for r²SCAN+rVV10 unless another method is named. Our marks were set beforehand. A value's is in brackets, and changes between compositions or stresses have to be within 50% of their size, with 80% going the right way.", "The polarisation by the tetragonal route, against spontaneous ones inferred from Y-doped HfO2 films: 12% off on 3 values (mark 20%). This met our marks.", "That polarisation, against √3 times the remanent one of (111) HfO2 films with Ce, Y or Zr: 2.1 times as large on 5 values (mark 20%); the changes are 46% off; 2 of 2 go the right way. This missed our marks. A remanent value counts only the part of a film that is polar and switches.", "The steepest slope of a uniform reversal's energy against its polarisation, on the route where it's least, against the coercive fields along c of (111) HfO2 films with Ce, Y or Zr: 7.7 times as large on 5 values (mark 50%). This missed our marks. Films switch by nuclei and moving walls.", "Barriers have no measured values. Other dopants weren't checked, nor the effects of vacancies or strain.", "VASP's r²SCAN+rVV10 differs by 4% on 22 barriers (of 74 meV per formula unit on average).", "In undoped crystals, on 24 barriers (of 106 meV per formula unit on average), the differences from the RPA are 5% for r²SCAN+rVV10, 7% for r²SCAN, 5% for PBEsol, 9% for LDA and 12% for HSE06.", "The free path is searched twice, the second time harder, and the lower sound one is kept. ", "Our DFT code warns that the Berry phases' mesh is coarse, but 2×2×4 k-points changed 15 polarisations by 0.3% at most.", "Another quasi-random arrangement of the dopants changed 48 uniform barriers by 11% on average, and 37 meV per formula unit at most."], "doubts": ["Some of these results are doubtful; see the notes after them."], "starting_state": {"r²SCAN+rVV10": {"a_b_c_A": [5.262, 4.993, 5.051], "volume_per_cation_site_A3": 33.18, "by_element": {"Mo": {"coordination": 4.7, "bond_A": 1.871, "bader_charge_e": 2.83}, "Hf": {"coordination": 6.5, "bond_A": 2.117, "bader_charge_e": 2.73}, "O": {"coordination": 2.9, "bond_A": 2.068, "bader_charge_e": -1.28}}, "mean_anion_shifts_from_fluorite_A": {"tetragonal_along_a": 0.377, "polar_along_c": 0.239, "antipolar_along_c": 0.3}}, "gap_eV": {"r²SCAN+rVV10": 2.47, "HSE06": 3.48}}, "uniform_reversal": {"by the tetragonal structure": {"motion": "The threefold oxygens go back through their fluorite sites, and the same layers end polar.", "barrier_meV_per_formula_unit": {"r²SCAN+rVV10": 86.9, "r²SCAN": 79.2, "PBEsol": 82.7, "LDA": 71.6, "HSE06": 82.9}, "polarisation_uC_per_cm2": {"r²SCAN+rVV10": 41.5, "r²SCAN": 37.2, "PBEsol": 41.3, "LDA": 46.5}, "steepest_slope_as_a_field_there_and_back_MV_per_cm": {"LDA": [27.9, 22.0]}, "reversed_state's_energy_meV_per_formula_unit": {"r²SCAN+rVV10": 44.8, "r²SCAN": 43.2, "PBEsol": 37.8, "LDA": 36.2}, "no_field": "In r²SCAN+rVV10, r²SCAN and PBEsol the band takes another way, or is too irregular for one.", "r²SCAN+rVV10": {"tetragonal_minimum": "a distorted one, in which only 42% of the Hf and Zr that could have eight bonds keep them", "anions'_mean_travel_against_the_cations_A": 0.444, "effective_charge_of_an_anion_over_that_travel_e": -1.94, "images": {"charge_switched_uC_per_cm2": [0.0, 7.5, 16.5, 28.2, 38.3, 42.6, 47.0, 50.0, 51.0, 52.1, 56.5, 61.1, 64.8, 71.4, 77.8, 82.9], "energy_meV_per_formula_unit": [0.0, 8.3, 30.7, 46.8, 49.9, 38.8, 27.1, 34.8, 50.2, 52.2, 71.1, 86.9, 77.3, 70.6, 54.4, 44.8], "largest_force_left_eV_per_A": 0.07}}, "top": {"r²SCAN+rVV10": {"a_b_c_A": [5.232, 5.035, 5.046], "volume_per_cation_site_A3": 33.23, "by_element": {"Mo": {"coordination": 4.3, "bond_A": 1.837, "bader_charge_e": 2.81}, "Hf": {"coordination": 6.3, "bond_A": 2.115, "bader_charge_e": 2.73}, "O": {"coordination": 2.8, "bond_A": 2.057, "bader_charge_e": -1.28}}, "mean_anion_shifts_from_fluorite_A": {"tetragonal_along_a": 0.329, "polar_along_c": -0.087, "antipolar_along_c": -0.038}}, "gap_eV": {"r²SCAN+rVV10": 2.09, "HSE06": 3.09}}}, "with the layers changing roles": {"motion": "The spacer layers turn polar as the polar ones turn into spacers. Halfway is the Pbcn structure, or the tetragonal one where the antipolar shift vanishes.", "barrier_meV_per_formula_unit": {"r²SCAN+rVV10": 35.0, "PBEsol": 34.1}, "HSE06_along_the_band": {"about": "The r²SCAN+rVV10 top is image 9, where the start is 0. HSE06 was run on each inner image whose r²SCAN+rVV10 energy over the start is positive and exceeds 80% of HSE06's at that top, and its highest counts as its top. Its own path wasn't relaxed.", "energy_by_image_meV_per_formula_unit": {"1": -1.7, "2": 4.8, "3": -2.0, "4": -15.8, "5": -31.8, "6": -40.3, "7": -30.2, "8": -15.0, "9": -3.8, "10": 0.1, "11": 5.1, "the band's end": 6.9}}, "polarisation_uC_per_cm2": {"r²SCAN+rVV10": 43.1, "PBEsol": 43.4, "LDA": 52.4}, "steepest_slope_as_a_field_there_and_back_MV_per_cm": {"r²SCAN+rVV10": [11.9, 6.7], "PBEsol": [12.1, 6.5], "LDA": [17.0, 11.1]}, "reversed_state's_energy_meV_per_formula_unit": {"r²SCAN+rVV10": 10.1, "PBEsol": 7.2, "LDA": 5.3}, "antipolar_shift_near_halfway_A": {"r²SCAN+rVV10": 0.41, "PBEsol": 0.41, "LDA": 0.4}, "r²SCAN+rVV10": {"anions'_mean_travel_against_the_cations_A": 0.479, "effective_charge_of_an_anion_over_that_travel_e": -1.86, "images": {"charge_switched_uC_per_cm2": [0.0, 6.9, 14.9, 23.6, 30.6, 37.0, 40.8, 45.0, 51.0, 57.1, 68.8, 78.9, 86.2], "energy_meV_per_formula_unit": [0.0, 8.2, 26.8, 34.0, 30.6, 24.0, 21.3, 25.4, 32.3, 35.1, 24.0, 15.8, 10.1], "largest_force_left_eV_per_A": 0.05}}, "top": {"r²SCAN+rVV10": {"a_b_c_A": [5.51, 4.957, 5.109], "volume_per_cation_site_A3": 34.88, "by_element": {"Mo": {"coordination": 4.5, "bond_A": 1.844, "bader_charge_e": 2.85}, "Hf": {"coordination": 5.7, "bond_A": 2.081, "bader_charge_e": 2.73}, "O": {"coordination": 2.6, "bond_A": 2.033, "bader_charge_e": -1.29}}, "mean_anion_shifts_from_fluorite_A": {"tetragonal_along_a": 0.5, "polar_along_c": -0.089, "antipolar_along_c": 0.346}}, "gap_eV": {"r²SCAN+rVV10": 2.62, "HSE06": 3.63}}}, "across the cation planes": {"motion": "The threefold oxygens go on through a plane of cations, by the Pbcm structure. That moves charge the opposite way to the other two routes.", "barrier_meV_per_formula_unit": {"r²SCAN+rVV10": 130.4, "PBEsol": 129.3, "LDA": 126.3, "HSE06": 156.1}, "polarisation_uC_per_cm2": {"r²SCAN+rVV10": 78.9, "PBEsol": 79.2, "LDA": 72.7}, "steepest_slope_as_a_field_there_and_back_MV_per_cm": {"r²SCAN+rVV10": [23.7, 21.8], "PBEsol": [23.7, 22.1], "LDA": [25.2, 23.3]}, "reversed_state's_energy_meV_per_formula_unit": {"r²SCAN+rVV10": -0.1, "PBEsol": -0.1, "LDA": 2.5}, "r²SCAN+rVV10": {"anions'_mean_travel_against_the_cations_A": 0.803, "effective_charge_of_an_anion_over_that_travel_e": -2.03, "images": {"charge_switched_uC_per_cm2": [0.0, 8.9, 23.5, 40.6, 57.6, 75.1, 86.5, 99.9, 114.1, 126.0, 140.2, 150.6, 157.7], "energy_meV_per_formula_unit": [0.0, 10.8, 61.5, 83.3, 117.7, 130.6, 126.3, 112.4, 87.4, 63.8, 40.1, 6.3, -0.1], "largest_force_left_eV_per_A": 0.07}}, "top": {"r²SCAN+rVV10": {"a_b_c_A": [5.237, 4.927, 5.035], "volume_per_cation_site_A3": 32.48, "by_element": {"Mo": {"coordination": 4.8, "bond_A": 1.865, "bader_charge_e": 2.8}, "Hf": {"coordination": 6.2, "bond_A": 2.111, "bader_charge_e": 2.71}, "O": {"coordination": 2.8, "bond_A": 2.051, "bader_charge_e": -1.28}}, "mean_anion_shifts_from_fluorite_A": {"tetragonal_along_a": 0.36, "polar_along_c": 0.62, "antipolar_along_c": 0.622}}, "gap_eV": {"r²SCAN+rVV10": 2.24, "HSE06": 3.17}}}}, "easiest_uniform_route": {"r²SCAN+rVV10": "with the layers changing roles", "PBEsol": "with the layers changing roles", "LDA": "by the tetragonal structure"}, "lowest_free_path_found": {"search": "PET-MAD relaxed 14 paths, towards 3 reversed states. The one that was kept, by its r²SCAN+rVV10 top, began as the route with the layers changing roles, taken as a moving front. It has 1 high summit in PET-MAD, of which r²SCAN+rVV10 refined 1.", "barrier_meV_per_formula_unit": {"r²SCAN+rVV10": 23.5, "r²SCAN": 8.8, "PBEsol": 22.7, "LDA": 53.8}, "PET-MAD": {"deepest_well_on_the_way_under_both_polar_states_meV_per_formula_unit": 31}, "r²SCAN+rVV10": {"barrier_eV_per_cell": 0.75, "barrier_over_the_lowest_uniform_one": 0.67, "rows_of_oxygen_at_the_top": {"under a fifth of the way": 7, "on their way": 9, "over four fifths of the way": 0}}, "top": {"r²SCAN+rVV10": {"a_b_c_A": [5.447, 4.974, 5.09], "volume_per_cation_site_A3": 34.48, "by_element": {"Mo": {"coordination": 4.5, "bond_A": 1.85, "bader_charge_e": 2.84}, "Hf": {"coordination": 5.8, "bond_A": 2.087, "bader_charge_e": 2.73}, "O": {"coordination": 2.6, "bond_A": 2.039, "bader_charge_e": -1.29}}, "mean_anion_shifts_from_fluorite_A": {"tetragonal_along_a": 0.472, "polar_along_c": 0.107, "antipolar_along_c": 0.315}}, "gap_eV": {"r²SCAN+rVV10": 2.64, "HSE06": 3.64}}}, "changes": {"from": "HfO2, stress-free", "the barrier to uniform reversal by the tetragonal structure, in meV per formula unit": {"r²SCAN+rVV10": 1.3, "r²SCAN": -5.4, "PBEsol": 2.9, "LDA": -7.3, "HSE06": 2.7, "methods_agree_on_the_sign": "no"}, "the barrier to uniform reversal with the layers changing roles, in meV per formula unit": {"methods_agree_on_the_sign": "yes among these, but there is no value in r²SCAN"}, "the barrier to uniform reversal across the cation planes, in meV per formula unit": {"r²SCAN+rVV10": -37.3, "PBEsol": -41.2, "LDA": -39.9, "HSE06": -44.0, "methods_agree_on_the_sign": "yes among these, but there is no value in r²SCAN"}, "the barrier on the lowest free path found, in meV per formula unit": {"r²SCAN+rVV10": -37.4, "r²SCAN": -56.6, "PBEsol": -37.3, "LDA": -5.9, "methods_agree_on_the_sign": "yes", "note": "The two paths lead to different reversed states, by different routes, which the methods can rank differently."}, "the polarisation that reverses by the tetragonal structure, in μC/cm²": {"r²SCAN+rVV10": -12.4, "r²SCAN": -15.0, "PBEsol": -13.1, "LDA": -10.4, "methods_agree_on_the_sign": "yes"}, "the polarisation that reverses across the cation planes, in μC/cm²": {"r²SCAN+rVV10": 10.7, "PBEsol": 11.5, "LDA": 5.3, "methods_agree_on_the_sign": "yes among these, but there is no value in r²SCAN"}}, "r²SCAN+rVV10_structure_at_the_top_with_the_layers_changing_roles": {"cell_A": [[11.02, 0.0, 0.0], [0.0, 9.913, 0.0], [0.0, 0.0, 10.218]], "fractional_positions": {"Mo": "0.0715 0.9786 0.9964; 0.2188 0.5089 0.2616; 0.5327 0.5061 0.5157; 0.4597 0.7642 0.7896", "Hf": "0.0356 0.9979 0.5340; 0.9702 0.2349 0.2577; 0.9762 0.2557 0.7722; 0.0153 0.4905 0.0252; 0.0233 0.4944 0.5091; 0.9734 0.7631 0.2723; 0.9816 0.7466 0.7674; 0.2241 0.0014 0.2724; 0.2773 0.2580 0.0183; 0.2711 0.2500 0.5254; 0.2157 0.4915 0.7718; 0.2601 0.7692 0.5475; 0.5216 0.0123 0.0325; 0.5143 0.9824 0.5361; 0.4848 0.2545 0.2850; 0.4640 0.2530 0.7773; 0.5269 0.5084 0.0204; 0.4600 0.7642 0.2562; 0.7174 0.9892 0.2783; 0.7254 0.0003 0.7710; 0.7741 0.2443 0.0169; 0.7766 0.2442 0.5173; 0.7292 0.4954 0.2669; 0.7289 0.4957 0.7700; 0.7798 0.7573 0.0231; 0.7806 0.7554 0.5236", "O": "0.1730 0.1086 0.1032; 0.0696 0.1045 0.3586; 0.1713 0.1096 0.5961; 0.0618 0.0995 0.8650; 0.0832 0.3709 0.1713; 0.1741 0.3909 0.4110; 0.0834 0.3739 0.6597; 0.1430 0.3591 0.9121; 0.1732 0.5899 0.1157; 0.0682 0.6030 0.3469; 0.1765 0.5968 0.6018; 0.0739 0.6028 0.8641; 0.0760 0.8953 0.1755; 0.1594 0.8699 0.4170; 0.1039 0.8491 0.6614; 0.1834 0.8785 0.9442; 0.4296 0.1677 0.1123; 0.3219 0.1548 0.3528; 0.4279 0.1480 0.6039; 0.3356 0.1497 0.8740; 0.3250 0.3836 0.1953; 0.4288 0.3817 0.4400; 0.3251 0.3630 0.6804; 0.3958 0.3992 0.9225; 0.4280 0.6367 0.1127; 0.3050 0.6352 0.3454; 0.4293 0.6246 0.5758; 0.3320 0.6519 0.8006; 0.3569 0.9085 0.1778; 0.4024 0.8582 0.4317; 0.3680 0.8748 0.6743; 0.4385 0.8563 0.9306; 0.6667 0.1146 0.1207; 0.5620 0.0922 0.3641; 0.6706 0.0990 0.6051; 0.5735 0.1072 0.8600; 0.5803 0.3855 0.1692; 0.6599 0.3651 0.4094; 0.5747 0.3908 0.6595; 0.6513 0.3744 0.9080; 0.6808 0.6084 0.1055; 0.5704 0.6013 0.3628; 0.6789 0.5965 0.5967; 0.5692 0.6261 0.8467; 0.5898 0.8720 0.1658; 0.6556 0.8674 0.4270; 0.5893 0.8535 0.6831; 0.6799 0.8940 0.9306; 0.9200 0.1367 0.0955; 0.8191 0.1363 0.3547; 0.9226 0.1382 0.6123; 0.8226 0.1454 0.8517; 0.8368 0.3746 0.1581; 0.9121 0.3648 0.4117; 0.8316 0.3686 0.6649; 0.8978 0.3831 0.9080; 0.9277 0.6427 0.1114; 0.8231 0.6392 0.3623; 0.9250 0.6333 0.6104; 0.8215 0.6476 0.8552; 0.8300 0.8669 0.1787; 0.9096 0.8749 0.4239; 0.8456 0.8735 0.6758; 0.9400 0.8681 0.9326"}}, "notes_on_the_results": {"doubts": ["In r²SCAN, the reversed state of the route with the layers changing roles distorted past our own limits for counting it as that phase, or changed its variant. It ended 0.30 Å rms from the pure polar phase, with 5 atoms over 0.7 Å from its sites, and 39% of the way to the Pbcn phase.", "On the route with the layers changing roles none of HSE06's inner points lies above the end, so it's given no barrier.", "In r²SCAN, the reversed state of the route across the cation planes relaxed to a structure nearer to the Pbcn phase. It ended 0.14 Å rms from the pure Pbcn phase, with 0 atoms over 0.7 Å from its sites, and 1% of the way to the monoclinic phase.", "In PET-MAD the free path passes through a structure 31 meV per formula unit below both polar states. The barrier that is given counts from the start, and the climb out of that structure is larger.", "The structure found as the free path's top lies no higher than an end of its path in HSE06 (-6.7 meV per formula unit), so it's no top there, and isn't given as a barrier.", "The free path's top lies at -0.03 eV a cell in PET-MAD and 0.75 in r²SCAN+rVV10, where an atom has moved 0.37 Å from the path. So the search is a poor guide here, and it wasn't tested that this saddle still joins the two states."]}, "run_times": ["tighter r²SCAN+rVV10 relaxations of the phases in our DFT code, 15 runs (94 atoms): 67 to 260 s each on 8 vCPUs (AMD EPYC, Intel Xeon).", "one route's r²SCAN+rVV10 relaxations and elastic bands in our DFT code, with starts and steps from PET-MAD, 4 runs (94 atoms): 1,463 to 2,944 s each on 8 vCPUs (AMD EPYC).", "a search for paths with PET-MAD, and its r²SCAN+rVV10 saddles in our DFT code, 2 runs (94 atoms): 1,043 to 1,480 s each on 16 vCPUs (AMD EPYC, Intel Xeon).", "r²SCAN+rVV10 single points in our DFT code, with a search for lower electronic states and Bader charges (94 atoms): 1,608 s on 16 vCPUs (AMD EPYC).", "the phases, bands and saddle relaxed again in r²SCAN, in our DFT code, with steps from PET-MAD (94 atoms): 2,495 s on 8 vCPUs (AMD EPYC).", "tighter r²SCAN relaxations of the phases in our DFT code (94 atoms): 358 s on 8 vCPUs (AMD EPYC).", "r²SCAN single points in our DFT code, with a search for lower electronic states (94 atoms): 414 s on 16 vCPUs (AMD EPYC).", "the phases, bands and saddle relaxed again in PBEsol, in our DFT code, with steps from PET-MAD (94 atoms): 1,836 s on 8 vCPUs (AMD EPYC).", "tighter PBEsol relaxations of the phases in our DFT code (94 atoms): 318 s on 8 vCPUs (AMD EPYC).", "PBEsol single points in our DFT code, with a search for lower electronic states (94 atoms): 139 s on 16 vCPUs (AMD EPYC).", "the phases, bands and saddle relaxed again in LDA, in our DFT code, with steps from PET-MAD (94 atoms): 4,316 s on 8 vCPUs (AMD EPYC).", "tighter LDA relaxations of the phases in our DFT code (94 atoms): 241 s on 8 vCPUs (AMD EPYC).", "LDA single points in our DFT code, with a search for lower electronic states (94 atoms): 132 s on 16 vCPUs (AMD EPYC).", "HSE06 single points in our DFT code, with a search for lower electronic states (94 atoms): 102 s on one H200.", "r²SCAN+rVV10 single points in our DFT code, with a search for lower electronic states and Berry phases (94 atoms): 1,461 s on 16 vCPUs (AMD EPYC).", "r²SCAN single points in our DFT code, with a search for lower electronic states and Berry phases (94 atoms): 583 s on 16 vCPUs (AMD EPYC).", "PBEsol single points in our DFT code, with a search for lower electronic states and Berry phases (94 atoms): 461 s on 16 vCPUs (AMD EPYC).", "LDA single points in our DFT code, with a search for lower electronic states and Berry phases (94 atoms): 418 s on 16 vCPUs (AMD EPYC).", "r²SCAN+rVV10 single points in our DFT code, with a search for lower electronic states, 2 runs (94 atoms): 177 to 200 s each on 16 vCPUs (AMD EPYC).", "HSE06 single points in our DFT code, with a search for lower electronic states, 2 runs (94 atoms): 17 to 110 s each on one H100."]}